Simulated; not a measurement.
{"formula": "TiCr2", "space_group": "P6_3/mmc", "property": "the elastic constants, and the bulk, shear and Young's moduli", "method": {"name": "small strains, starting from the crystal as relaxed in rev-vdW-DF2", "program": "VASP 6.6.1", "run_in": "rev-vdW-DF2", "as_run": ["VASP strained the relaxed crystal, in rev-vdW-DF2."], "in_general": "The cell is strained slightly along each independent direction, its atoms are relaxed, and the elastic constants are read from the stresses, in the ground state's own method and magnetic order. The moduli are Hill's means for a dense polycrystal at 0 K. They say how a perfect crystal gives at first, and nothing of when it yields or breaks. Our DFT code, VASP or ABINIT gives the forces and stresses, and our own scripts fit the constants to them. Outside our DFT code they also relax the atoms, and they correct VASP's stress for its cutoff."}, "notes": ["VASP strained the relaxed crystal, in rev-vdW-DF2."], "values": {"bulk_modulus_in_GPa": 206, "shear_modulus_in_GPa": 70, "Young's_modulus_in_GPa": 189}, "structure": {"cell": {"a": 4.848, "c": 7.773}, "sites": [["Ti", "4f", "1/3", "2/3", 0.0605], ["Cr", "2a", 0, 0, 0], ["Cr", "6h", 0.8301, 0.6602, 0.25]], "relaxed_in": "rev-vdW-DF2", "starting_structure": "a measured one from the Crystallography Open Database"}, "notes_on_the_results": {"notes": ["Elastic constants in GPa (atoms relaxed under strains of about 2%, x along a and y in the plane of a and b): C₁₁ = 322, C₁₂ = 148, C₁₃ = 154, C₃₃ = 299, C₄₄ = 54.7.", "A polycrystal, by Hill's mean: bulk modulus 206 GPa, shear modulus 70.1 GPa, Young's modulus 189 GPa, Poisson's ratio 0.35."]}, "run_times": {"this_calculation": ["The learned potential PET-OMat, finite-difference Hessian to precondition DFT's relaxation, 4 runs (12 atoms): 10 s each on 4 vCPUs (AMD EPYC), summing to 40 s.", "VASP, rev-vdW-DF2 relaxation in a fixed cell for the elastic constants, 4 runs (12 atoms, 1,152 k-points, 2 steps): 7.3 to 40 min each on 16 vCPUs (AMD EPYC), summing to 87 min.", "Together these used 23 vCPU-hours."]}}